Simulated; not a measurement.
{"material": "Sr3Hg2", "space_group": "P4/mbm (127)", "method": "Plane-wave PAW DFT in our DFT code, on a perfect, fully ordered crystal, which may really be disordered, or stable only at another pressure or temperature. The main method, r²SCAN, relaxed it at 0 K within its space group, and searched its primitive cell for a lower electronic or magnetic state. Its Fermi surface is in r²SCAN, PBEsol, LAK (the meta-GGA of Lebeda, Aschebrock and Kümmel), HSE06 and r²SCAN with spin–orbit coupling, all from that structure and any moments, with no further search. Spin–orbit coupling is left out unless it's named. The interpolated bands were cut into sheets at a row of energies, for a thermal mean at 295 K, and Chambers's formula was summed over the electrons' semiclassical orbits on them, without magnetic breakdown. Except in any section on phonons, the scattering isn't calculated. Every state is assumed to have either the same mean free path λ or the same relaxation time, whose size then cancels from the weak-field Hall coefficient. In r²SCAN, PBEsol, LAK, HSE06 and r²SCAN with spin–orbit coupling the sheets are the program's coarser ones, since the run with the usual ones failed. The Hall tensors for assumed scattering in r²SCAN, PBEsol, LAK, HSE06 and r²SCAN with spin–orbit coupling, at 295 K, and any bands' parts of them, come instead from further runs, in which our own code summed the weak-field limit of Chambers's formula over the sheets' triangles, with no orbits. Those sheets were cut at the usual accuracy, though in PBEsol without the program's optional refinement. In r²SCAN with spin–orbit coupling that sum took a denser row of energies, since its terms change sharply with energy.", "definitions": "The Hall tensor R is that of E = (R B) × J, and is negative for electrons. Its mean is a third of its trace. The Hall density is 1/|eR|, from that mean, and counts the carriers only for a single round pocket. ρλ is the resistivity times an equal path, and its mean is that of the mean conductivity. The Hall mobility is the size of the mean R over the mean resistivity, so in an anisotropic metal it mixes directions. It's left out where the anisotropy is extreme, or puts it above the mobility for every choice of axes. The ballistic conductance is per area of the named plane. x lies along a, y in the plane of a and b, and z at right angles to both.", "tests": "Our tests, as shares of a Hall tensor's largest component (or of 0.5e-10 m³/C, if that is more), for assumed scattering: in the main method, finer meshes and sheets moved about 4,000 metals' tensors at 0 K by a median 0.3%, about one in 100 by over 10%, and the worst by 56%. Our own sum over the triangles stands in for the orbits where the usual sheets failed, where ρλ differs over tenfold between directions, or where the tensors at 0 and 295 K lie very far apart. In PBEsol, VASP with BoltzTraP2 repeated 131 cells of up to 8 atoms within a median 2.5% for equal paths and 5% for equal times, though a tenth were over about 20% off, and the worst 73%. The finer settings moved the mean transverse magnetoresistance at 100 T nm by a median 0.3% of itself and up to 20%, where it's over 0.001%. HSE06's k-mesh is twice as coarse as the others', and neither it nor the phonons' meshes were tested.", "lab_check": "Our Hall coefficients missed their lab check, which was fixed beforehand for equal paths. In 15 nonmagnetic compounds at room temperature, two of them silicides and none an aluminide, the main method's differed from the measured ones by a median 59%, with one sign wrong, and 5 of 14 elements' signs were wrong too. For equal times the compounds' differed by 57%, with no sign wrong. With the phonons' own scattering they differed by 39%, with no sign wrong, in the 14 that gave a value. Most of the measurements are of films or were read off figures, and three doubtful ones were left out. Other studies of three of our worst misses, which we looked for only afterwards, differ from those used by up to tenfold and lie nearer to ours, so these figures may overstate our errors up to twofold.", "series": ["The Hg–Sr system: Hall coefficients"], "doubts": ["Some of these results are doubtful; see the notes after them."], "with_the_phonons'_scattering": "Its phonons weren't calculated, so its stability is unchecked too.", "Hall_coefficient_at_295_K_for_assumed_scattering_1e-10_m3_C": {"r²SCAN": {"equal_mean_free_paths": {"field along a": -4.0, "field along c": 2.77, "mean": -1.74}, "equal_relaxation_times": {"field along a": 0.31, "field along c": 1.47, "mean": 0.695}}, "PBEsol": {"equal_mean_free_paths": {"field along a": -3.53, "field along c": 5.28, "mean": -0.595}, "equal_relaxation_times": {"field along a": 1.66, "field along c": 3.78, "mean": 2.37}}, "LAK": {"equal_mean_free_paths": {"field along a": -4.28, "field along c": 4.64, "mean": -1.31}, "equal_relaxation_times": {"field along a": -0.422, "field along c": 2.6, "mean": 0.587}}, "HSE06": {"equal_mean_free_paths": {"field along a": -4.02, "field along c": 2.6, "mean": -1.81}, "equal_relaxation_times": {"field along a": -0.295, "field along c": 0.111, "mean": -0.16}}, "r²SCAN with spin–orbit coupling": {"equal_mean_free_paths": {"field along a": 2.07, "field along c": 0.38, "mean": 1.51}, "equal_relaxation_times": {"field along a": 0.979, "field along c": 1.26, "mean": 1.07}}}, "its_mean_for_equal_paths": {"sign": "The methods disagree on its sign.", "range_across_methods_1e-10_m3_C": 3.32, "as_percent_of_their_mean_size": 240.0, "equal_times_give_the_opposite_sign_in": ["r²SCAN", "PBEsol", "LAK"]}, "from_that_mean": {"HSE06": {"sign": "as of electrons", "Hall_density_1e22_per_cm3": 3.44, "Hall_density_per_atom": 1.25, "Hall_mobility_for_each_nm_of_path_cm2_V_s": 0.804}, "r²SCAN with spin–orbit coupling": {"sign": "as of holes", "Hall_density_1e22_per_cm3": 4.14, "Hall_density_per_atom": 1.5, "Hall_mobility_for_each_nm_of_path_cm2_V_s": 0.454}}, "by_band_in_r²SCAN_for_equal_paths": {"about": "The bands near the Fermi level, upwards in energy, but for those with next to no part. Two that a screw axis sticks together on a face of the zone count as one.", "bands": [{"percent_of_the_conductivity": 45.5, "part_of_the_mean_Hall_coefficient_1e-10_m3_C": 2.64}, {"percent_of_the_conductivity": 52.7, "part_of_the_mean_Hall_coefficient_1e-10_m3_C": -3.44}, {"percent_of_the_conductivity": 1.8, "part_of_the_mean_Hall_coefficient_1e-10_m3_C": -0.952}]}, "magnetoresistance": {"about": "The rise of the resistivity in a field, in % and to no finer than 0.001, for equal paths. It depends only on the field times the path. A mean is over fields and currents along x, y and z. These values have no lab check.", "transverse_mean": {"r²SCAN": {"100 T nm": 3.5, "1000 T nm": 50.0}, "PBEsol": {"100 T nm": 2.9, "1000 T nm": 45.0}, "LAK": {"100 T nm": 3.8, "1000 T nm": 51.0}, "HSE06": {"100 T nm": 3.7, "1000 T nm": 53.0}, "r²SCAN with spin–orbit coupling": {"100 T nm": 3.6, "1000 T nm": 74.0}}, "longitudinal_mean": {"r²SCAN": {"100 T nm": 1.4, "1000 T nm": 16.0}, "PBEsol": {"100 T nm": 1.2, "1000 T nm": 17.0}, "LAK": {"100 T nm": 1.6, "1000 T nm": 18.0}, "HSE06": {"100 T nm": 1.4, "1000 T nm": 16.0}, "r²SCAN with spin–orbit coupling": {"100 T nm": 0.51, "1000 T nm": 8.7}}, "in_r²SCAN_at_100_T_nm": {"field along x": {"current along x": 1.6, "current along y": 4.1, "current along z": 4.3}, "field along y": {"current along x": 4.1, "current along y": 1.6, "current along z": 4.3}, "field along z": {"current along x": 2.2, "current along y": 2.2, "current along z": 0.96}}}, "Fermi_surface": {"r²SCAN": {"rho_lambda_1e-16_ohm_m2": {"along a": 27.5, "along c": 18.0, "mean": 23.4}, "mean_speed_1e5_m_s": 4.13, "ballistic_conductance_1e15_S_m2": {"(001)": 0.349, "(100)": 0.26, "(110)": 0.286, "(101)": 0.356, "(111)": 0.361}}, "PBEsol": {"rho_lambda_1e-16_ohm_m2": {"along a": 29.1, "along c": 19.9, "mean": 25.2}, "mean_speed_1e5_m_s": 3.81, "ballistic_conductance_1e15_S_m2": {"(001)": 0.316, "(100)": 0.244, "(110)": 0.27, "(101)": 0.326, "(111)": 0.333}}, "LAK": {"rho_lambda_1e-16_ohm_m2": {"along a": 26.7, "along c": 17.5, "mean": 22.7}, "mean_speed_1e5_m_s": 4.11, "ballistic_conductance_1e15_S_m2": {"(001)": 0.361, "(100)": 0.269, "(110)": 0.297, "(101)": 0.367, "(111)": 0.371}}, "HSE06": {"rho_lambda_1e-16_ohm_m2": {"along a": 26.4, "along c": 17.5, "mean": 22.6}, "mean_speed_1e5_m_s": 4.96, "ballistic_conductance_1e15_S_m2": {"(001)": 0.358, "(100)": 0.274, "(110)": 0.296, "(101)": 0.367, "(111)": 0.372}}, "r²SCAN with spin–orbit coupling": {"rho_lambda_1e-16_ohm_m2": {"along a": 41.2, "along c": 24.0, "mean": 33.2}, "mean_speed_1e5_m_s": 3.46, "ballistic_conductance_1e15_S_m2": {"(001)": 0.252, "(100)": 0.177, "(110)": 0.194, "(101)": 0.258, "(111)": 0.26}}}, "at_0_K": {"Hall_coefficient_1e-10_m3_C": {"r²SCAN": {"equal_mean_free_paths": {"field along a": -5.06, "field along c": 2.48, "mean": -2.55}, "equal_relaxation_times": {"field along a": 0.125, "field along c": 2.46, "mean": 0.902}}}, "largest_change_of_a_component_with_finer_meshes_and_sheets_in_r²SCAN": {"equal_mean_free_paths": {"1e-10_m3_C": 0.012, "percent_of_the_largest_component": 0.2}, "equal_relaxation_times": {"1e-10_m3_C": 0.016, "percent_of_the_largest_component": 0.7}}}, "copper_calculated_likewise": {"Hall_coefficient_at_295_K_1e-10_m3_C": {"with_the_phonons'_scattering": {"r²SCAN": -0.399, "PBEsol": -0.389, "RPBE": -0.477}, "equal_mean_free_paths": {"r²SCAN": -0.357, "PBEsol": -0.358, "LAK": -0.35, "HSE06": -0.375}, "equal_relaxation_times": {"r²SCAN": -0.452, "PBEsol": -0.453, "LAK": -0.444, "HSE06": -0.472}}, "transverse_magnetoresistance_at_100_T_nm_percent": {"r²SCAN": 0.027, "PBEsol": 0.027, "LAK": 0.027, "HSE06": 0.028}}, "structure_in_r²SCAN": {"conventional_cell": {"lengths_A": [8.9036, 8.9036, 4.5902], "angles_deg": [90.0, 90.0, 90.0]}, "primitive_vectors_A": [[8.9036, 0.0, 0.0], [0.0, 8.9036, 0.0], [0.0, 0.0, 4.5902]], "fractional_sites": [["Sr", 0.0, 0.0, 0.0], ["Sr", 0.5, 0.5, 0.0], ["Sr", 0.1561, 0.6561, 0.5], ["Sr", 0.8439, 0.3439, 0.5], ["Sr", 0.3439, 0.1561, 0.5], ["Sr", 0.6561, 0.8439, 0.5], ["Hg", 0.3612, 0.8612, 0.0], ["Hg", 0.6388, 0.1388, 0.0], ["Hg", 0.1388, 0.3612, 0.0], ["Hg", 0.8612, 0.6388, 0.0]]}, "notes_on_the_results": {"doubts": ["In r²SCAN the search couldn't confirm that it has no lower, magnetic state.", "In HSE06 the program warned of a possible lower state, with a gap or unpaired spins, though true metals can get that warning too. None was searched for.", "The mean Hall coefficient's sign depends on the scattering: r²SCAN's for equal paths is the opposite of that for equal times, and so may be wrong.", "In r²SCAN its bands' parts of the mean Hall coefficient for equal paths nearly cancel, so unequal scattering could change even its sign."]}, "run_times": ["r²SCAN relaxation of the crystal, with a search for lower electronic states, in our DFT code (10 atoms): 244 s on 32 vCPUs (AMD EPYC 9755).", "r²SCAN Fermi sheets at 295 K, with their orbits in a magnetic field, in our DFT code, in which at least one calculation stopped for want of memory: 86 s on 16 vCPUs (Intel Xeon).", "r²SCAN Fermi sheets at 295 K, with their orbits in a magnetic field, in our DFT code (10 atoms): 59 s on 16 vCPUs (AMD EPYC).", "r²SCAN Fermi sheets at 0 K, with their orbits in a magnetic field, in our DFT code, 2 runs (10 atoms): 40 to 81 s each on 16 vCPUs (AMD EPYC 9755).", "PBEsol Fermi sheets at 295 K, with their orbits in a magnetic field, in our DFT code, in which at least one calculation stopped for want of memory: 67 s on 16 vCPUs (AMD EPYC).", "PBEsol Fermi sheets at 295 K, with their orbits in a magnetic field, in our DFT code (10 atoms): 26 s on 16 vCPUs (AMD EPYC).", "LAK Fermi sheets at 295 K, with their orbits in a magnetic field, in our DFT code, in which at least one calculation stopped for want of memory: 57 s on 16 vCPUs (AMD EPYC).", "LAK Fermi sheets at 295 K, with their orbits in a magnetic field, in our DFT code (10 atoms): 87 s on 16 vCPUs (Intel Xeon).", "HSE06 Fermi sheets at 295 K, with their orbits in a magnetic field, in our DFT code, in which at least one calculation stopped for want of memory: 94 s on 16 vCPUs (AMD EPYC).", "HSE06 Fermi sheets at 295 K, with their orbits in a magnetic field, in our DFT code (10 atoms): 69 s on 16 vCPUs (AMD EPYC 9755).", "r²SCAN with spin–orbit coupling Fermi sheets at 295 K, with their orbits in a magnetic field, in our DFT code, in which at least one calculation stopped for want of memory: 438 s on 16 vCPUs (Intel Xeon).", "r²SCAN with spin–orbit coupling Fermi sheets at 295 K, with their orbits in a magnetic field, in our DFT code (10 atoms): 150 s on 16 vCPUs (Intel Xeon).", "r²SCAN Fermi sheets at 295 K, for the sum over their triangles, in our DFT code (10 atoms): 135 s on 16 vCPUs (AMD EPYC).", "PBEsol Fermi sheets at 295 K, for the sum over their triangles, in our DFT code (10 atoms): 41 s on 16 vCPUs (Intel Xeon).", "LAK Fermi sheets at 295 K, for the sum over their triangles, in our DFT code, 2 runs (10 atoms): 47 to 645 s each on 16 vCPUs (Intel Xeon).", "HSE06 Fermi sheets at 295 K, for the sum over their triangles, in our DFT code, 2 runs (10 atoms): 77 to 473 s each on 16 vCPUs (AMD EPYC).", "r²SCAN with spin–orbit coupling Fermi sheets at 295 K, for the sum over their triangles, in our DFT code, 3 runs (10 atoms): 346 to 1,436 s each on 16 vCPUs (Intel Xeon)."]}